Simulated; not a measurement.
{"formula": "AuSn4", "space_group": "Ccce", "property": "relaxed structure and ground state", "method": {"name": "HSEsol", "program": "dft", "in_general": "The crystal is relaxed with density functional theory in a plane-wave PAW code, using HSEsol, a hybrid of PBEsol with a quarter of exact exchange at short range, with spin. DFT starts from a learned potential's guess (PET-MAD or PET-OMat) where that lies near the starting structure, and from the starting structure too where the guess goes far. A few collinear magnetic orders are tried wherever a moment survives, and the relaxation keeps the starting symmetry unless such an order lowers it. All this is at 0 K, for perfectly ordered crystals, without zero-point energy, spin–orbit coupling, a Hubbard U or long-range dispersion forces. Here r²SCAN relaxes each crystal first and searches its magnetic orders. HSEsol then relaxes it again on a coarser k-mesh, and its energy is corrected to the usual mesh by the change that r²SCAN shows between the two. In HSE06, where we tested it, that leaves an error of about 2 meV per atom in an insulator, and up to 20 in a metal. Where both functionals give a crystal no moments and a gap of over 0.15 eV, and r²SCAN shows that the coarser mesh displaces its structure, that is corrected in the same way.", "caveats": ["HSEsol keeps HSE06's screening length, which HSE06's authors chose partly by its agreement with 13 solids' measured band gaps."]}, "notes": ["HSEsol began from r²SCAN's result, and ran on a coarser k-mesh. Its energy is corrected to the usual mesh by the change that r²SCAN shows between the two, which in a metal leaves it uncertain by 5 to 20 meV per atom."], "structure": {"origin_choice": 2, "cell": {"a": 6.514, "b": 11.669, "c": 6.469}, "sites": [["Au", "4a", 0, 0.25, 0.25], ["Sn", "16i", 0.164, 0.1201, 0.585]], "relaxed_in": "HSEsol", "starting_structure": "a calculated one from the Materials Project", "before_relaxation": {"space_group": "Ccce", "origin_choice": 2, "cell": {"a": 6.494, "b": 11.966, "c": 6.567}, "sites": [["Au", "4a", 0, 0.25, 0.25], ["Sn", "16i", 0.1645, 0.119, 0.5827]]}}, "values": {"volume_Å3_per_atom": 24.59, "density_g_per_cm3": 9.07, "formation_energy_eV_per_atom": -0.036, "band_gap_eV": 0.0, "magnetic_order": "none"}, "measured": ["Measured at an unlisted temperature, in space group Aea2: a = 6.512 Å, b = 6.516 Å and c = 11.707 Å (Journal of the Less Common Metals, 1984; COD 1510307). The relaxed volume is 1.0% smaller. The relaxed crystal is more symmetric than the measured one: its cell's shape differs by strains of up to 0.3%, and its atoms are displaced by up to 0.09 Å."], "notes_on_the_results": {"notes": ["Relaxed AuSn₄: space group Ccce, 10 atoms in the primitive cell, 24.59 Å³ per atom, 9.07 g/cm³", "Neighbours: Au has 8 Sn (4 at 2.85 and 4 at 2.87 Å) [square antiprism]. Sn has 2 Au at 2.85 and 2.87 Å and 7 Sn (2 at 3.02 and 5 at 3.41 to 3.44 Å).", "Formation energy: −0.036 eV per atom, from fcc Au (space group Fm-3m) and grey Sn (space group Fd-3m).", "Magnetism: no moments.", "r²SCAN had relaxed the crystal to 25.48 Å³ per atom.", "Band gap (HSEsol): none, so it is a metal."]}, "run_times": {"this_calculation": ["The learned potential PET-MAD, first guess at the structure, which DFT may not use (10 atoms): 12 s on 4 vCPUs (AMD EPYC).", "r²SCAN single point, 5 runs (10 atoms): from 5 s (60 k-points) to 23 s (360 k-points) on 4 vCPUs, summing to 66 s.", "r²SCAN single point (10 atoms, 448 k-points): 7 s on 16 vCPUs (AMD EPYC).", "r²SCAN relaxation, 2 runs (10 atoms, 5 steps): 10 s (144 k-points) and 11 s (360 k-points) on 16 vCPUs (AMD EPYC).", "HSEsol relaxation (10 atoms, 60 k-points, 5 steps): 12 min on 16 vCPUs (Intel Xeon).", "Together these used 3.5 vCPU-hours."]}}